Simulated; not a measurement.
{"formula": "Ca2CdTeO6", "space_group": "P2_1/c", "property": "band gap", "method": {"name": "HSE06, without phonons or spin–orbit coupling, but for the values that name the coupling", "program": "dft", "known_error": "In our tests on 31 oxides and halides of Zn, Cd, Ga, In, Ge, Sn or Sb, HSE06's gap was nearly always narrower than the measured one, by 0.55 eV on average."}, "notes": ["The change that spin–orbit coupling makes to the gap is from HSE06 made self-consistent with it."], "values": {"band_gap_eV": 3.77, "gap_type": "direct", "valence_top_at": "Γ", "conduction_bottom_at": "Γ", "least_direct_gap_eV": 3.77, "band_gap_with_spin_orbit_eV": 3.78, "least_direct_gap_with_spin_orbit_eV": 3.78}, "measured": ["Measured: band gap 3.9 eV (powder, diffuse reflectance)."], "structure": {"cell": {"a": 5.541, "b": 5.798, "c": 9.644, "beta": 124.38}, "sites": [["Ca", "4e", 0.2279, 0.058, 0.7452], ["Cd", "2a", 0, 0, 0], ["Te", "2d", 0.5, 0, 0.5], ["O", "4e", 0.1656, 0.1772, 0.4503], ["O", "4e", 0.2608, 0.7247, 0.4296], ["O", "4e", 0.3885, 0.0547, 0.2733]], "relaxed_in": "r²SCAN", "starting_structure": "a calculated one from the Open Quantum Materials Database"}, "ground_state": {"method": "r²SCAN", "program": "dft", "energy_above_hull_meV_per_atom": 0, "band_gap_eV": 2.79, "band_gap_with_spin_orbit_eV": 2.79, "magnetic_order": "none"}, "run_times": {"this_property": ["HSE06 single point with band energies (20 atoms, 36 k-points, bands at 7 k-points): 33 s on 16 vCPUs (AMD EPYC).", "HSE06 single point (20 atoms, 18 k-points): 13 s on 16 vCPUs (AMD EPYC).", "HSE06+SOC single point (20 atoms, 18 k-points): 93 s on 16 vCPUs (AMD EPYC).", "Together these used 37 vCPU-minutes."]}}